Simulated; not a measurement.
{"film": "amorphous Ga–Zn oxide (Ga:Zn = 1:1)", "defect": "an oxygen vacancy", "method": "Plane-wave PAW DFT in VASP 6.6.1, with the potentials In_d, Ga_d_GW, Zn, O and H, at 450 eV, in a periodic amorphous cell of about 72 metal atoms, made self-consistent at the one k-point (¼, ¼, ¼). Each run begins with a rough one in PBEsol, which in a charged cell gives a BRMIX warning, as it starts from neutral atoms. Every run is a single point at a structure that r²SCAN relaxed in our DFT code, in a cell that a learned potential had quenched. A defect's structure is a minimum from a search about one site. It needn't be the lowest there, nor its charge the stable one. The cell has one defect for about 100 O, and a uniform background cancels any charge. Its O are matched to the perfect film's by the least movement, which also names any vacant site, and a distance from the defect is from the nearest of that site and its H. r²SCAN and LAK are meta-GGAs, and HSE06 is a screened hybrid. A quadrupole coupling, as NMR sees it, is C_Q = eQV_zz/h, where V_zz is the largest principal value in size of the electric field gradient at the nucleus, with the atoms at rest and no spin. η is that tensor's asymmetry, from 0 to 1, and near 1 the sign of C_Q means little. Q is 2.85783 for ²H, −25.58 for ¹⁷O, 772 for ¹¹⁵In, 107 for ⁷¹Ga and 122 for ⁶⁷Zn, in mb (Pyykkö, Mol. Phys. 116, 1328, 2018), the last good to 8%. The cores are frozen, so their polarisation is left out. The atoms described are any H, any hydroxyl's O, the nearest metal to any H on metal and, where electrons are trapped, the nearby metal or pair of metals whose spheres gain most s electrons in r²SCAN. Beside an H, those must also match the metals that hold the electrons in our DFT code. If that leaves no O or no metal, the most changed one is added, which is that within 4 Å whose 1s level the defect moves most, up or down. In, Ga and Zn count as bonded to O within 2.65, 2.35 and 2.5 Å, and to H within 2.45, 2.2 and 2.25, and H to O within 1.3.", "film's_making": "The film is modelled by 8 cubic, periodic and stoichiometric cells of 162 atoms, with no surface and no hydrogen of their own. A learned potential cooled each from a melt, at 10 K/ps from 1,900 to 700 K, at no pressure. r²SCAN relaxed the cells to zero pressure, though a cube keeps a shear stress of about 1 GPa, and aged them: it put a vacancy (neutral, and +2) or a proton at each O, or a hydride beside each metal atom, relaxed, undid that and relaxed again, and kept any form that was over 0.04 eV lower with no O–O or metal–metal bond. A wider search can still find lower ones. A sputtered or ALD film isn't made so, and its structure may differ.", "known_errors": "Against PySCF's r²SCAN with all electrons in 11 small molecules, the gradients at In, Ga and Zn were on average 10 to 12% too small with the usual potentials, and 2 to 4% with semicore ones, which free the next s and p shells. With either they were about 4% too small at O, and 3% too large at H. In four cells of amorphous InGaZnO₄, semicore potentials raised In's by 10%, Ga's by 9% and Zn's by 4%. No value here is corrected for that. In five defects' cells with the usual potentials, a cutoff of 600 eV or four k-points moved an element's in r²SCAN by under 1% on average. No larger cell was tried, and no second code has repeated a film.", "lab_check": "Against seven measured couplings of Zn, Ga and O in crystalline oxides and hydroxides, r²SCAN's median miss was 20%, which misses our bar of 15%, LAK's 20% and HSE06's 18%. r²SCAN's were 20 to 26% too small at three Ga, 43% at the one Zn, and up to 17% too large at three O. With semicore potentials, which we tried afterwards, its median miss was 18%. We found none at In or H, or in a film.", "series": "Quadrupole couplings: oxygen vacancies in amorphous Ga–Zn oxide (Ga:Zn = 1:1)", "cell": {"name": "cell 5, site 101", "atoms_with_no_defect": "Ga36 Zn36 O90", "side_Å": 12.7, "film's_density_g/cm³": 5.17}, "charge": "0", "metals_about_the_vacant_site_in_the_perfect_film": "Ga2Zn", "atoms_within_4_Å_of_the_defect_or_described_below,_by_their_numbers_in_this_cell,_xyz_in_Å": "the vacant site: 0.00 0.00 0.00; Ga 26: 0.17 0.82 1.46; Zn 70: 0.71 -1.46 0.98; O 81: -1.39 -0.71 -2.15; O 156: -0.95 2.38 1.15; O 119: -2.82 0.49 0.15; Ga 35: -2.33 0.81 -1.58; O 93: 1.04 1.06 -2.65; Ga 23: 0.24 -0.65 -2.96; O 135: 1.77 1.67 1.91; O 114: -0.79 0.49 3.04; O 120: 1.64 -2.99 0.54; O 96: 1.18 3.35 -0.46; Ga 18: -2.75 1.89 1.32; O 149: -1.69 2.53 -1.91; O 131: 1.38 -2.03 -2.74; Zn 63: 0.35 3.02 -2.12; O 75: -0.29 -2.47 2.86; Zn 43: 2.74 2.60 0.44; Zn 71: 3.02 0.81 -2.36", "about_this_form": ["The film doesn't go back once this defect is undone, so its changes include a lasting rearrangement."], "nuclei": [{"nucleus": "¹⁷O of atom 93", "is": "the most changed O within 4 Å", "neighbours_(and_how_many_O_each_metal_has)": "Ga at 1.92 Å (4 O), Zn at 2.00 Å (4 O), Zn at 2.01 Å (4 O), Zn at 2.15 Å (4 O)", "from_the_defect_Å": 3.04, "in_the_perfect_film": "Zn at 1.90 Å (5 O), Zn at 1.94 Å (4 O), Zn at 1.95 Å (4 O)", "moved_from_there_Å": 0.23, "in_the_perfect_film_in_r²SCAN": {"C_Q_MHz": 2.61, "η": 0.66}, "C_Q_MHz": {"r²SCAN": 3.05, "LAK": 2.88, "HSE06": 3.14}, "η": {"r²SCAN": 0.78, "LAK": 0.8, "HSE06": 0.78}}, {"nucleus": "⁶⁷Zn of atom 70", "is": "a metal with a share of the trapped electrons", "neighbours": "O at 1.85 and 2.36 Å; nearest metal Ga at 2.39 Å", "from_the_defect_Å": 1.89, "in_the_perfect_film": "O at 1.90, 1.91 and 1.94 Å; nearest metal Zn at 2.83 Å", "moved_from_there_Å": 1.2, "s_electrons_gained_in_r²SCAN": 0.16, "in_the_perfect_film_in_r²SCAN": {"C_Q_MHz": 49.3, "η": 0.2}, "C_Q_MHz": {"r²SCAN": -53.4, "LAK": -53.3, "HSE06": -56.1}, "η": {"r²SCAN": 0.36, "LAK": 0.36, "HSE06": 0.33}}, {"nucleus": "⁷¹Ga of atom 26", "is": "a metal with a share of the trapped electrons", "neighbours": "O at 1.87, 1.88 and 1.95 Å; nearest metal Zn at 2.39 Å", "from_the_defect_Å": 1.68, "in_the_perfect_film": "O at 1.82, 1.82, 1.84 and 1.89 Å; nearest metal Ga at 3.03 Å", "moved_from_there_Å": 0.25, "s_electrons_gained_in_r²SCAN": 0.09, "in_the_perfect_film_in_r²SCAN": {"C_Q_MHz": 14.4, "η": 0.64}, "C_Q_MHz": {"r²SCAN": 21.3, "LAK": 21.6, "HSE06": 22.2}, "η": {"r²SCAN": 0.84, "LAK": 0.87, "HSE06": 0.87}}], "other_atoms_within_4_Å": {"columns": "the atom (and its neighbours), its distance from the defect in Å, C_Q in MHz in the perfect film in r²SCAN, the same here in r²SCAN, LAK and HSE06, and η here in r²SCAN", "rows": ["O 81 (Ga3) 2.66 5.40 4.81 4.47 5.00 0.19", "O 156 (Ga3) 2.81 4.73 5.63 5.30 5.80 0.08", "O 119 (Ga2Zn) 2.87 5.32 3.88 -3.64 4.00 0.97", "Ga 35 (4 O) 2.93 12.5 16.0 16.1 16.7 0.26", "Ga 23 (4 O) 3.05 -19.7 -18.8 -18.7 -19.5 0.61", "O 135 (Ga2Zn) 3.10 5.46 5.61 5.27 5.81 0.31", "O 114 (Ga2Zn) 3.18 5.23 4.50 4.18 4.66 0.53", "O 120 (GaZn2) 3.45 -4.94 4.90 4.54 5.10 0.60", "O 96 (GaZn2) 3.58 4.89 5.16 4.76 5.34 0.26", "Ga 18 (4 O) 3.59 -18.7 -18.9 -18.9 -19.5 0.30", "O 149 (GaZn3) 3.59 -3.51 -3.69 -3.55 -3.82 0.69", "O 131 (Ga2Zn) 3.68 5.69 5.83 5.49 6.02 0.18", "Zn 63 (4 O) 3.71 29.4 20.8 21.2 21.3 0.65", "O 75 (GaZn3, was GaZn2) 3.79 3.96 2.64 2.44 2.79 0.59", "Zn 43 (4 O) 3.80 14.1 10.9 10.9 10.9 0.30", "Zn 71 (4 O) 3.92 -18.3 15.1 15.4 15.6 0.81"]}, "run_times": ["r²SCAN ground state, with core levels and field gradients, in VASP, 2 runs (161 to 162 atoms): 550 to 818 s each on 16 vCPUs (AMD EPYC, Intel Xeon).", "LAK ground state, with core levels and field gradients, in VASP (161 atoms): 467 s on 16 vCPUs (Intel Xeon).", "HSE06 ground state, with core levels and field gradients, in VASP (161 atoms): 2,859 s on 16 vCPUs (Intel Xeon)."]}